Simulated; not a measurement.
{"formula": "Ca2InSn2", "space_group": "P4/mbm", "property": "relaxed structure and formation energy", "method": {"name": "r²SCAN", "program": "dft", "known_error": "On alloys and other crystals with few anions or none in our tests, it missed measured formation enthalpies by 0.05 eV per atom and volumes by 1.5% on average. Its competing phases and elements may have used any of our builds. Put on one zero, their energies agreed within 0.13 meV per atom in nine of ten, but about one magnetic run in fifty ended in another state."}, "notes": ["A learned potential took the relaxation's first steps, and DFT finished it. No distortion of lower symmetry was looked for, except any that an order of spins or orbitals brings, so the crystal may be unstable against one.", "The values with spin–orbit coupling rest on a further run, with no atom moved. All the others leave it out.", "The hull is built from a list of measured and predicted phases of these elements, in the same method. Most of those were relaxed by a learned potential and then loosely by DFT, which in a few left the potential's cell as it was.", "The states at the Fermi level are averaged over about 0.1 eV.", "The formation energy is relative to fcc Ca, tetragonal In and grey Sn.", "r²SCAN puts grey tin, the reference for Sn, about 0.1 eV per atom too far below white tin, the metal (against the real difference in Mehl et al., arXiv:2010.07168). So a metal's formation energy can be about 0.1 eV too high for each Sn atom, as our fit to measured intermetallics also finds, with a wide scatter. That changes its energy above the hull only where elemental Sn is a competing phase."], "structure": {"cell": {"a": 7.744, "c": 4.783}, "sites": [["Ca", "4g", 0.171, 0.671, 0], ["In", "2b", 0, 0, 0.5], ["Sn", "4h", 0.3682, 0.8682, 0.5]], "relaxed_in": "r²SCAN", "before_relaxation": {"source": "a calculated one from the Alexandria database", "space_group": "P4/mbm", "cell": {"a": 7.82, "c": 4.77}, "sites": [["Ca", "4g", 0.17, 0.67, 0], ["In", "2b", 0, 0, 0.5], ["Sn", "4h", 0.3673, 0.8673, 0.5]]}}, "values": {"formation_energy_eV_per_atom": -0.588, "energy_above_hull_meV_per_atom": 54, "cohesive_energy_eV_per_atom": 3.21, "band_gap_eV": 0.0, "states_at_fermi_level_per_eV_per_atom": 0.44, "unenhanced_sommerfeld_coefficient_mJ_per_K2_per_mol_of_atoms": 1.03, "density_g_per_cm3": 5.01, "volume_Å3_per_atom": 28.68, "magnetic_order": "none", "formation_energy_with_spin_orbit_eV_per_atom": -0.59, "band_gap_with_spin_orbit_eV": 0.0, "states_at_fermi_level_with_spin_orbit_per_eV_per_atom": 0.44, "dimensions_of_bonding": 3, "is_polar": false, "nearest_neighbours_Å": {"Sn–Sn": 2.89, "In–Sn": 3.03, "Ca–Sn": 3.22}, "neighbours": {"Ca": "6 Sn (2 at 3.22 and 4 at 3.36 Å), 4 In at 3.74 Å and 1 Ca at 3.75 Å", "In": "4 Sn at 3.03 Å and 8 Ca at 3.74 Å", "Sn": "1 Sn at 2.89 Å, 2 In at 3.03 Å and 6 Ca (2 at 3.22 and 4 at 3.36 Å)"}, "lowest_mixture_of_other_formulas": [{"formula": "CaSn", "space_group": "Cmcm", "share_of_atoms": 0.4, "formation_energy_eV_per_atom": -0.75, "structure_is_from": "the Materials Project"}, {"formula": "CaIn2", "space_group": "P6_3/mmc", "share_of_atoms": 0.3, "formation_energy_eV_per_atom": -0.594, "structure_is_from": "the Materials Project"}, {"formula": "CaSn2", "space_group": "R-3m", "share_of_atoms": 0.3, "formation_energy_eV_per_atom": -0.548, "structure_is_by_analogy": true}], "energy_above_that_mixture_meV_per_atom": 54}, "notes_on_the_results": {"notes": ["Another structure of this formula, one from Alexandria in space group P4/mnc, lies 12 meV per atom below the crystal. That structure has a formation energy of −0.600 eV per atom and 29.0 Å³ per atom, and is listed with 20 atoms in its primitive cell. On its own mesh of k-points, that structure's gap is zero in r²SCAN.", "No moments survive from a start with parallel spins."]}, "run_times": {"relaxation_and_ground_state": ["The learned potential PET-MAD, first guess at the structure, which DFT may not use (10 atoms): 10 s on 4 vCPUs (AMD EPYC).", "r²SCAN single point, 4 runs (10 atoms): from 11 s (128 k-points, light settings) to 16 s (128 k-points, spin-polarised, light settings) on 4 vCPUs (AMD EPYC), summing to 57 s.", "r²SCAN relaxation, 2 runs (10 atoms): 9 s (128 k-points, 5 steps) and 11 s (300 k-points, 4 steps) on 16 vCPUs (AMD EPYC).", "r²SCAN single point with band energies (10 atoms, 144 k-points, bands at 98 k-points): 12 s on 16 vCPUs (AMD EPYC).", "r²SCAN single point with density of states (10 atoms, 64 k-points, 512-point k-mesh for the density of states): 27 s on 4 vCPUs (AMD EPYC).", "r²SCAN+SOC single point with density of states (10 atoms, 64 k-points, 512-point k-mesh for the density of states): 29 s on 16 vCPUs (AMD EPYC).", "Together these used 23 vCPU-minutes."]}}